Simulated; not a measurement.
{"formula": "Na4UPu3Se8", "space_group": "R-3m", "property": "magnetic ground state among collinear orders", "method": {"name": "r²SCAN+rVV10", "program": "dft", "known_error": "On compounds of Ce, Yb and the actinides in our tests, it told rightly whether a magnet has a net moment or is an antiferromagnet in 29 of 41, and gave moments to 30 of 43 that have no magnetic order."}, "notes": ["The moments are spins alone, and a site's is that within a sphere whose radius is about 0.4 of its atom's shortest bond.", "A label such as Se1 counts that element's sites, in the structure's order.", "The values with spin–orbit coupling rest on a further run, with no atom moved and the spins started along c. All the others leave it out. A small change in an actinide's spin doesn't show that the coupling matters little.", "A partly filled 5f shell has several states in r²SCAN, and a calculation can end in one that is up to 0.1 eV per atom above the lowest, with another gap and another ranking of the magnetic orders.", "The moments on uranium and plutonium are the spins alone, without the orbital moment, which opposes the spin and is usually as large or larger. The real moments on uranium and plutonium, and their order, may be quite different, or they may vanish. With five 5f electrons plutonium's real moment is about 1 μB at most, and with six it is zero, so a larger spin here doesn't mean a larger real moment.", "This is the lowest state found from 20 collinear starts.", "r²SCAN puts the filled 5f levels of uranium and plutonium too high and the empty ones too low, so the real gap may be much wider than r²SCAN's."], "caution": "Some of these results are doubtful; see the notes after them.", "structure": {"cell": {"a": 8.456, "c": 20.487}, "sites": [["Na", "3a", 0, 0, 0], ["Na", "9e", 0.5, 0, 0], ["U", "3b", 0, 0, 0.5], ["Pu", "9d", 0.5, 0, 0.5], ["Se", "6c", 0, 0, 0.2455], ["Se", "18h", 0.1659, 0.8341, 0.5792]], "relaxed_in": "r²SCAN+rVV10", "starting_structure": "a calculated one from the Alexandria database"}, "values": {"magnetic_order": "ferromagnetic", "kind_of_order_is_decided_in_this_method": false, "net_moment_μB_per_formula_unit": 18.0, "magnetisation_T": 0.5, "site_moments_μB": {"U": 2.53, "Pu": [4.9, 4.87], "Se1": -0.07, "Se2": -0.06}, "with_spin_orbit": {"sizes_of_spin_moments_μB": {"U": 2.4, "Pu": 4.71}, "net_spin_moment_μB_per_formula_unit": 17.44}, "without_it_on_the_same_k_points": {"sizes_of_spin_moments_μB": {"U": 2.53, "Pu": 4.89}, "net_spin_moment_μB_per_formula_unit": 18.0}, "list_of_orders": null}, "ground_state": {"method": "r²SCAN+rVV10", "program": "dft", "energy_above_hull_meV_per_atom": 0}, "notes_on_the_results": {"notes": ["A run with spin–orbit coupling can settle in several states, so it was started both afresh and from the saved density of a run without the coupling. The two ended 1 meV per uranium or Pu atom apart, which is too close to rank. The values with the coupling are those of the start from the density, and the fresh start had a gap of 0.20 eV. These starts can't rule out a still lower state. Each run that read the density was on the DFT code, and its time includes a repeat of the run that saved it.", "Opposed spins lay about as low or lower in the rougher runs, and that order may not have been relaxed in the structure by which parallel spins then gained, so the kind of order isn't decided.", "The runs that ranked the magnetic orders may have filled the f orbitals differently, so their differences in energy aren't given.", "Parallel spins gain 18.8 meV per U or Pu atom on leaving the crystal's symmetry, under which the electrons share a degenerate level's orbitals equally. That comes from filling some of those orbitals rather than others, together with the distortion, and mostly from the filling if the atoms hardly move.", "Spin–orbit coupling, which the search of orders leaves out, splits an f shell's levels by itself, so the real crystal may gain nothing by distorting.", "A distortion to a lower symmetry strains the crystal by up to 0.3%, which is averaged out in the structure that is given."]}}